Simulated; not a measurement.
{"formula": "C10H11Br2CuNO5S", "space_group": "P-1", "property": "orbital make-up of the electronic states", "method": {"name": "r²SCAN+rVV10, with Löwdin's projections of the states", "program": "our DFT code", "known_error": "In our tests on 61 crystals, our DFT code and VASP agreed within 0.05 eV on a centre and 1 point on a share nine times in ten, but another choice of orbitals often changes a share by 10 to 60% of itself, and typically moves a centre by 0.1 eV, or by 0.3 for an early metal's d and 0.7 for a metal's p."}, "notes": ["Our DFT code projects the states on free atoms' orbitals, made orthogonal by Löwdin's method, and our own script averages over energy, so counts and shares are approximate.", "A shell's centre is the mean energy of the middle 80% of its filled states, over all its element's atoms, and its marks are the means around their 10% and 90% points. Its count includes its share of the bonds, so a formally empty shell has one too.", "What a shell has below the lowest energy that is counted, as in the 2s bands of N, O and F, is left out, so its count can be short.", "Energies are from the valence-band top, and states are counted down to −12 eV. A shell may have gaps between its marks, so its centre is a mean and needn't be a level. Weight in a distant band can pull a mark far out, and the centre too.", "The shares of the highest filled and the lowest empty state are means over any states that are degenerate with them. Those within 0.3 eV can differ, since a flatter band nearby can outweigh that state.", "The rest of the states lies in shells that aren't named, such as most elements' outer s, or in no orbital, as between the atoms. Most metals' empty p shells aren't projected on, so their neighbours' counts and shares take in part of that weight.", "These states are calculated without spin–orbit coupling, which would split Br 4p.", "The remaining notes are on the crystal's structure and ground state.", "r²SCAN binds monovalent Cu in oxides too weakly against divalent Cu and the metal, by about 0.1 eV for each Cu atom in our test against measurement. So it makes Cu₂O unstable against CuO and Cu, though the real one is stable.", "Without a U, the gap in r²SCAN+rVV10 of a compound with moments on an open d shell can be several times too narrow.", "r²SCAN+rVV10 can choose the wrong magnetic order, or give one to a crystal that really has none."], "caution": "The crystal's structure or ground state is in some doubt; see the notes after the results.", "structure": {"cell": {"a": 5.164, "b": 9.126, "c": 14.7, "alpha": 88.83, "beta": 90.17, "gamma": 72.66}, "sites": [["N", "2i", 0.1331, 0.0752, 0.2836], ["H", "2i", 0.0321, 0.3269, 0.456], ["H", "2i", -0.0542, 0.4311, 0.615], ["H", "2i", 0.1533, 0.4113, 0.7136], ["H", "2i", 0.1352, 0.7021, 0.7097], ["H", "2i", 0.1777, 0.1244, 0.4557], ["H", "2i", 0.2115, 0.2842, 0.3082], ["H", "2i", 0.232, 0.4596, 0.9596], ["H", "2i", 0.4085, 0.1834, 0.6026], ["H", "2i", 0.3185, -0.0126, 0.9049], ["H", "2i", 0.2938, 0.4282, 0.6041], ["H", "2i", 0.4124, 0.1386, 0.207], ["Cu", "2i", 0.035, 0.0755, 0.6733], ["C", "2i", 0.0225, 0.2214, 0.425], ["C", "2i", 0.0551, 0.2287, 0.3224], ["C", "2i", 0.1518, 0.3829, 0.6419], ["C", "2i", 0.2561, 0.2221, 0.9391], ["C", "2i", 0.3235, 0.3572, 0.9216], ["C", "2i", 0.3233, 0.0469, 0.2239], ["C", "2i", 0.3563, 0.7729, 0.1959], ["C", "2i", 0.372, 0.0919, 0.891], ["C", "2i", 0.4351, 0.9074, 0.1764], ["C", "2i", 0.4887, 0.6423, 0.1443], ["O", "2i", 0.1801, 0.7645, 0.2559], ["O", "2i", 0.2325, 0.2193, 0.6332], ["O", "2i", 0.2883, 0.8482, 0.4519], ["O", "2i", 0.3262, 0.9242, 0.6084], ["O", "2i", 0.5028, 0.6555, 0.5691], ["S", "2i", 0.298, 0.7992, 0.5483], ["Br", "2i", 0.002, 0.7771, 0.9688], ["Br", "2i", 0.3872, 0.4613, 0.166]], "relaxed_in": "r²SCAN+rVV10", "starting_structure": "a measured one from the Crystallography Open Database"}, "values": {"filled_shells": {"N 2p": {"electrons_per_atom": 3.5, "centre_eV": -5.18, "lower_mark_eV": -9.2, "upper_mark_eV": -1.3}, "H 1s": {"electrons_per_atom": 0.6, "centre_eV": -5.95, "lower_mark_eV": -9.7, "upper_mark_eV": -2.9}, "Cu 3d": {"electrons_per_atom": 9.2, "centre_eV": -2.54, "lower_mark_eV": -5.0, "upper_mark_eV": -1.2}, "C 2p": {"electrons_per_atom": 2.7, "centre_eV": -5.65, "lower_mark_eV": -9.5, "upper_mark_eV": -1.9}, "O 2p": {"electrons_per_atom": 4.8, "centre_eV": -4.32, "lower_mark_eV": -8.2, "upper_mark_eV": -1.6}, "S 3p": {"electrons_per_atom": 1.4, "centre_eV": -7.32, "lower_mark_eV": -8.9, "upper_mark_eV": -4.4}, "Br 4p": {"electrons_per_atom": 5.0, "centre_eV": -2.92, "lower_mark_eV": -5.9, "upper_mark_eV": -1.5}}, "shares_within_0.3_eV_of_the_valence_band_top_percent": {"C 2p": 50, "O 2p": 22, "Br 4p": 17, "N 2p": 5, "Cu 3d": 4, "the rest": 2}, "shares_within_0.3_eV_of_the_conduction_band_bottom_percent": {"Cu 3d": 60, "O 2p": 20, "N 2p": 7, "H 1s": 3, "C 2p": 2, "the rest": 8}, "shares_of_the_highest_filled_state_percent": {"C 2p": 48, "O 2p": 24, "Br 4p": 20, "Cu 3d": 4, "N 2p": 2, "the rest": 2}, "shares_of_the_lowest_empty_state_percent": {"Cu 3d": 60, "O 2p": 20, "N 2p": 7, "H 1s": 3, "C 2p": 2, "the rest": 8}, "other_spins_edge_below_the_valence_band_top_eV": 0.06, "other_spins_edge_above_the_conduction_band_bottom_eV": 1.03, "top_and_bottom_have_opposite_spins": false}, "ground_state": {"method": "r²SCAN+rVV10", "program": "our DFT code", "energy_above_hull_meV_per_atom": 284, "magnetic_order": "ferromagnetic", "kind_of_order_is_decided_in_this_method": false}, "notes_on_the_results": {"notes": ["The remaining notes are on the crystal's structure and ground state.", "Its volume ends 6% smaller than in the measured structure from which it began. The calculation leaves out thermal and zero-point expansion.", "The magnetic order is undecided, since the lowest states are too close to rank with confidence."]}, "run_times": {"this_property": ["Our DFT code, r²SCAN+rVV10 single point with density of states (62 atoms, 45 k-points, 308-point k-mesh for the density of states, spin-polarised): 6.1 min on 16 vCPUs (AMD EPYC)."]}}